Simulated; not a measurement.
{"formula": "LaY3", "space_group": "Cmcm", "property": "orbital make-up of the electronic states", "method": {"name": "r²SCAN, with Löwdin's projections of the states", "program": "our DFT code", "known_error": "In our tests on 61 crystals, our DFT code and VASP agreed within 0.05 eV on a centre and 1 point on a share nine times in ten, but another choice of orbitals often changes a share by 10 to 60% of itself, and typically moves a centre by 0.1 eV, or by 0.3 for an early metal's d and 0.7 for a metal's p."}, "notes": ["Our DFT code projects the states on free atoms' orbitals, made orthogonal by Löwdin's method, and our own script averages over energy, so counts and shares are approximate.", "A shell's centre is the mean energy of the middle 80% of its filled states, over all its element's atoms, and its marks are the means around their 10% and 90% points. Its count includes its share of the bonds, so a formally empty shell has one too.", "Energies are from the Fermi level, and states are counted down to −12 eV, or −17 for La 5d and Y 4d. A shell may have gaps between its marks, so its centre is a mean and needn't be a level. Weight in a distant band can pull a mark far out, and the centre too.", "Densities of states are of both spins, and are converged to about 5%, except beside narrow peaks and in dips. Those at the Fermi level are averaged over about 0.1 eV, so beside a steep edge they take in its tail.", "The rest of the states lies in shells that aren't named, such as most elements' outer s, or in no orbital, as between the atoms. Most metals' empty p shells aren't projected on, so their neighbours' counts and shares take in part of that weight.", "The d shells of La and Y are wide enough to take in part of the neighbours' states, so their weight in the filled states and at the Fermi level can be too high.", "The f shell of La is empty in the free atom, so its count is mixed in from other states, and its weight in the filled states and at the Fermi level depends much on the projection."], "caution": "The crystal's structure or ground state is in some doubt; see the notes after the results.", "values": {"filled_shells": {"La 5d": {"electrons_per_atom": 2.5, "centre_eV": -1.06, "lower_mark_eV": -2.1, "upper_mark_eV": -0.3}, "La 4f": {"electrons_per_atom": 0.1, "centre_eV": -0.56, "lower_mark_eV": -1.4, "upper_mark_eV": -0.1}, "Y 4d": {"electrons_per_atom": 1.9, "centre_eV": -0.92, "lower_mark_eV": -1.9, "upper_mark_eV": -0.2}}, "states_at_the_fermi_level_per_eV_per_atom": 1.05, "mean_states_per_eV_per_atom_in_ranges_from_the_fermi_level": {"−1.5 to 0 eV": 1.29, "−0.3 to 0 eV": 1.15, "0 to 0.3 eV": 1.23, "0 to 1.5 eV": 1.61}, "shares_at_the_fermi_level_percent": {"Y 4d": 64, "La 5d": 22, "La 4f": 3, "the rest": 12}, "states_at_the_fermi_level_per_eV_per_atom_of_its_element": {"La 5d": 0.91, "La 4f": 0.11, "Y 4d": 0.89}}, "structure": {"cell": {"a": 7.385, "b": 12.817, "c": 5.911}, "sites": [["La", "4c", 0, 0.0836, 0.25], ["Y", "4c", 0, 0.584, 0.25], ["Y", "8g", 0.2513, 0.8314, 0.25]], "relaxed_in": "r²SCAN", "starting_structure": "a calculated one from the Alexandria database"}, "ground_state": {"method": "r²SCAN", "program": "our DFT code", "energy_above_hull_meV_per_atom": 26, "magnetic_order": "ferromagnetic", "kind_of_order_is_decided_in_this_method": false}, "notes_on_the_results": {"notes": ["Within 1.5 eV of the Fermi level the density of states, per eV and atom and averaged over about 0.1 eV, is highest (2.17) at +1.35 eV. Within 1.5 eV of the Fermi level it is lowest (0.91) at the lower end of that range.", "The remaining notes are on the crystal's structure and ground state.", "The magnetic order is undecided, since the lowest states are too close to rank with confidence. DFT often gives a metal weak moments that the real one lacks, so this one's may not be real."]}, "run_times": {"this_property": ["Our DFT code, r²SCAN single point with density of states (8 atoms, 6×6×6 k-mesh, 11×11×11 k-mesh for the density of states, spin-polarised): 1.9 min on 16 vCPUs (Intel Xeon)."]}}